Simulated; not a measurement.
{"conductor": "Al (fcc)", "grain_boundary": "asymmetric 52.2° boundary (3 -4 0)/(2 -11 10) (Σ75)", "series": ["Asymmetric high-angle grain boundaries in Al (fcc)", "The asymmetric 52.2° boundary (3 -4 0)/(2 -11 10) (Σ75) in cubic conductors"], "method_of_the_energies": "Plane-wave PAW DFT in our DFT code, at 0 K, without vibrations or spin–orbit coupling. The periodic cell has 241 atoms, and two boundaries about 16 Å apart, which an inversion makes alike. r²SCAN relaxed its atoms (to 0.015 eV/Å, on a coarser mesh, and without the program's test for saddles) and its third vector. The energies are single points on a mesh of 204 k-points in the whole zone, in 3 layers along the normal, with a Gaussian smearing of 0.15 eV extrapolated to none, and with the search for lower electronic states on. Those in PBEsol and RPBE are on r²SCAN's structures, scaled evenly to each method's own bulk volume. The plane waves fade out smoothly around 450 eV in r²SCAN, 450 eV in PBEsol and 450 eV in RPBE. The boundary's energy is the excess over the perfect crystal, on the same k-points in the plane, so that much of their error cancels.", "method_of_the_resistance": "Landauer transmission at zero bias between two semi-infinite perfect crystals, from plane-wave PAW DFT in our DFT code, in r²SCAN, PBEsol and LAK (the meta-GGA of Lebeda, Aschebrock and Kümmel), all on one structure. The junction's potential comes from a slab of 349 atoms, with about 15 Å or more of each crystal, k-points that span 38 Å or more, a Gaussian smearing of 0.1 eV and no search for lower electronic states. Each crystal's potential comes from a bulk run of its own. The plane waves fade out smoothly around 300 eV in r²SCAN, 300 eV in PBEsol and 570 eV in LAK. The conductance per area, G, is averaged over the electrons' energies at 300 K, with the atoms at rest, and is summed over 42 inequivalent k-points in r²SCAN, on a fixed mesh of 10×8. With G₁ and G₂ the perfect crystals' ballistic conductances, the specific resistance is 1/G − (1/G₁ + 1/G₂)/2, a formula that takes the arriving electrons' directions to be randomised. 1 fΩ m² is 10⁻¹⁵ Ω m². The junction is one boundary of the periodic cell, cut midway to the next on each side, and not relaxed again. The program's second, refined self-consistent run was left out.", "structure_found_by": "Learned potentials only proposed the structures. 2 independent searches, and one more from their best, made 1,984 trials on the learned NEP89 and PET-MAD-XS, many with annealing, that varied the grains' slide and the boundary's number of atoms. The learned PET-MAD ranked the best. r²SCAN relaxed 5 candidates, and this is the lowest that ended soundly, as the relaxation's mesh ranked them. No larger repeat was tried, and the search kept the boundary to a layer about 10 Å thick.", "tests": "These tests began from our usual meshes, which have a single layer of k-points along the normal. We tested one randomly drawn high-angle boundary in each of nine conductors, in r²SCAN. Grains about 1.7 times as thick changed the energy by at most 3%. Outside MoSi2, they changed the resistance by 4% in Cu and by under 2% in the rest. In six, 18 Å of each crystal in place of 11, and a finer sum over k-points, each changed the resistance by under 1%. MoSi2's changed by 7% with a longer slab and by 2% with a finer sum. Searches twice as long, from other seeds, changed the energy by at most 1.9% for eight boundaries in elemental metals and eight in compounds, but two of their resistances by 5 and 9%. For one boundary each in CoAl, RhAl, IrAl, NiSi and NiSi2, 22 Å of each crystal in place of 15 changed the resistance by at most 0.4%, though a crystal's potential had strayed by up to 0.5 eV. On 15 ordered grain boundaries in 11 conductors, 25 Å of each crystal in the slab changed the resistance by at most 0.5%. As a second code, SIESTA with TBtrans repeated 21 of our smaller general boundaries and faults in PBEsol, on the same structures and by the same formula. Of those, 9 had guests, and all were drawn at random. Our DFT code's whole resistance differed from SIESTA's by a median 0.9%, and by at most 19%.", "lab_check": "This method missed its lab check. As a share of what measured polycrystals show for each boundary crossed, which is itself uncertain by up to twofold, the median resistance of three to five clean general boundaries was about 110% in Al, 30% in Cu and 30% in Ni. Against less certain measurements it was about 110% in Ag, 50% in Au and 90% in Mo. In Zn the search gave too few boundaries to compare. Earlier studies by this method missed too, as real boundaries in bulk metals resisted more than the calculated ones. These energies haven't been compared with measurements.", "geometry": {"chosen": "At random, from the boundaries with unlike planes on the two sides that fit a small periodic cell, are turned by over 15° and lie over 10° from a symmetric one, leaving out those near Σ3 to Σ11. It stands for a general boundary, but isn't a draw from a real film's.", "lower grain": {"plane": "(3 -4 0)", "along_x": "[4 3 1]"}, "upper grain": {"plane": "(2 -11 10)", "along_x": "[5 0 -1]"}, "disorientation_deg": 52.2, "that_smallest_equivalent_rotation's_axis_from_the_boundary's_normal_deg": 90, "sigma": 75, "largest_strain_of_either_grain_in_the_plane_percent": 0.0, "r²SCAN_lattice_constants_A": [3.995, 3.995, 3.995]}, "energy_J_m2": {"r²SCAN": 0.65, "PBEsol": 0.54, "RPBE": 0.48}, "resistance": {"r²SCAN": {"specific_resistance_fOhm_m2": 0.428, "conductance_per_fOhm_m2": 0.8644, "perfect_crystal's_ballistic_conductance_per_fOhm_m2": {"lower grain": 1.37, "upper grain": 1.38}, "percent_of_channels_reflected": {"lower grain": 36.8, "upper grain": 37.3}, "percent_that_must_reflect_for_want_of_a_channel_at_the_same_wavevector_of_this_cell": {"lower grain": 5.0, "upper grain": 5.0}, "change_in_the_resistance_on_every_other_k_point_percent": -1.3}, "PBEsol": {"specific_resistance_fOhm_m2": 0.381, "conductance_per_fOhm_m2": 0.9344, "perfect_crystal's_ballistic_conductance_per_fOhm_m2": {"lower grain": 1.45, "upper grain": 1.45}, "percent_of_channels_reflected": {"lower grain": 35.7, "upper grain": 35.5}, "percent_that_must_reflect_for_want_of_a_channel_at_the_same_wavevector_of_this_cell": {"lower grain": 6.0, "upper grain": 5.0}, "change_in_the_resistance_on_every_other_k_point_percent": 0.5}, "LAK": {"specific_resistance_fOhm_m2": 0.438, "conductance_per_fOhm_m2": 0.8454, "perfect_crystal's_ballistic_conductance_per_fOhm_m2": {"lower grain": 1.33, "upper grain": 1.35}, "percent_of_channels_reflected": {"lower grain": 36.6, "upper grain": 37.5}, "percent_that_must_reflect_for_want_of_a_channel_at_the_same_wavevector_of_this_cell": {"lower grain": 4.0, "upper grain": 6.0}, "change_in_the_resistance_on_every_other_k_point_percent": -1.1}}, "its_range_across_methods_as_percent_of_their_mean": 13.6, "resistivity_that_one_such_boundary_across_a_line_every_10_nm_would_add_uOhm_cm": {"r²SCAN": 4.28, "PBEsol": 3.81, "LAK": 4.38}, "resistance_over_that_of_a_wall_that_scatters_every_electron_at_random": {"r²SCAN": 0.59, "PBEsol": 0.55, "LAK": 0.59}, "copper_by_the_same_methods": {"of": "the same boundary", "specific_resistance_fOhm_m2": {"r²SCAN": 0.196, "PBEsol": 0.195, "LAK": 0.202}, "this_one's_over_that": {"r²SCAN": 2.2, "PBEsol": 2.0, "LAK": 2.2}}, "another_form_of_this_boundary": {"about": "In r²SCAN, the highest form on which one of the searches ended, as the relaxation's mesh ranked them.", "energy_J_m2": 0.65, "specific_resistance_fOhm_m2": 0.428}, "the_boundary": {"about": "In r²SCAN, against the perfect crystal with as many atoms. An atom is disturbed if its dozen or so nearest neighbours lie, as a root mean square, over 0.28 Å from their places on either side.", "repeat's_area_A2": 119.7, "excess_volume_A3_per_A2": 0.41, "disturbed_atoms_per_nm2": 31.8, "thickness_of_their_layer_A": 8.0, "change_in_pairs_within_3.41_A_per_nm2": {"Al–Al": -14.2}, "shortest_distances_A": {"Al–Al": {"here": 2.57, "in_the_bulk": 2.82}}, "roomiest_hole's_distance_to_its_atoms_A": {"here": 2.26, "in_the_bulk": 2.0}}, "structure": {"repeat_in_the_plane_A": [[10.1844, 0.0, 0.0], [2.3502, 11.7512, 0.0]], "lower_crystal": {"fills_the_heights_below_A": -0.2, "vectors_A": [[0.7834, 3.9171, 0.0], [-9.401, 3.9171, 0.0], [-2.742, 0.5484, 0.3995]], "atoms_A": [["Al", 0.0, 0.0, 0.0]]}, "atoms_between_A": [["Al", 1.559, 7.829, -0.018], ["Al", 0.0, 0.0, 0.0], ["Al", 0.791, 3.923, 0.018], ["Al", 9.012, 8.376, 0.384], ["Al", 7.443, 0.55, 0.388], ["Al", 8.227, 4.47, 0.403], ["Al", 6.258, 8.918, 0.79], ["Al", 5.483, 5.017, 0.813], ["Al", 4.708, 1.11, 0.816], ["Al", 3.521, 9.475, 1.184], ["Al", 1.959, 1.649, 1.218], ["Al", 2.742, 5.565, 1.218], ["Al", 10.975, 10.027, 1.601], ["Al", 10.179, 6.094, 1.602], ["Al", 9.408, 2.208, 1.606], ["Al", 8.218, 10.567, 1.952], ["Al", 7.437, 6.656, 2.003], ["Al", 6.667, 2.759, 2.025], ["Al", 5.493, 11.137, 2.388], ["Al", 3.916, 3.302, 2.417], ["Al", 4.688, 7.196, 2.422], ["Al", 1.948, 7.74, 2.777], ["Al", 2.745, 11.686, 2.82], ["Al", 1.18, 3.842, 2.844], ["Al", 7.836, 0.485, 3.151], ["Al", 9.409, 8.287, 3.176], ["Al", 8.61, 4.386, 3.232], ["Al", 6.63, 8.841, 3.589], ["Al", 5.115, 1.05, 3.612], ["Al", 5.859, 4.934, 3.632], ["Al", 3.92, 9.421, 3.946], ["Al", 2.366, 1.594, 4.029], ["Al", 3.112, 5.454, 4.08], ["Al", 9.793, 2.135, 4.411], ["Al", 11.406, 9.967, 4.419], ["Al", 10.576, 5.979, 4.437], ["Al", 8.597, 10.479, 4.654], ["Al", 7.807, 6.571, 4.781], ["Al", 7.057, 2.707, 4.885], ["Al", 5.926, 11.122, 5.169], ["Al", 4.304, 3.205, 5.232], ["Al", 5.03, 7.082, 5.275], ["Al", 2.327, 7.693, 5.526], ["Al", 3.249, 11.727, 5.676], ["Al", 1.548, 3.676, 5.781], ["Al", 8.174, 0.353, 5.855], ["Al", 9.822, 8.207, 5.922], ["Al", 8.984, 4.332, 6.1], ["Al", 6.975, 8.723, 6.364], ["Al", 5.569, 1.063, 6.505], ["Al", 6.195, 4.907, 6.508], ["Al", 4.355, 9.379, 6.638], ["Al", 3.487, 5.225, 7.049], ["Al", 9.864, 1.975, 7.195], ["Al", 8.902, 10.311, 7.27], ["Al", 10.945, 5.994, 7.29], ["Al", 11.959, 10.197, 7.34], ["Al", 8.232, 6.543, 7.519], ["Al", 3.388, 2.32, 7.627], ["Al", 6.193, 11.163, 7.901], ["Al", 7.396, 3.027, 8.042], ["Al", 2.864, 7.589, 8.123], ["Al", 5.611, 7.123, 8.354], ["Al", 7.863, 0.406, 8.544], ["Al", 10.433, 8.442, 8.66], ["Al", 1.211, 3.692, 8.663], ["Al", 1.472, 0.694, 8.777], ["Al", 5.08, 4.261, 9.099], ["Al", 4.195, 9.711, 9.241], ["Al", 5.408, 1.438, 9.365], ["Al", 8.984, 4.859, 9.644], ["Al", 8.151, 10.366, 9.754], ["Al", 8.336, 7.582, 9.925], ["Al", 9.416, 2.091, 9.957], ["Al", 12.04, 10.928, 10.124], ["Al", 2.724, 5.487, 10.167], ["Al", 3.059, 2.593, 10.411], ["Al", 2.253, 8.199, 10.543], ["Al", 5.799, 11.549, 10.663], ["Al", 6.122, 8.728, 10.834], ["Al", 6.466, 5.924, 10.853], ["Al", 6.993, 3.19, 10.92], ["Al", 7.367, 0.391, 11.229], ["Al", 10.09, 9.316, 11.394], ["Al", 10.466, 6.526, 11.407], ["Al", 0.747, 3.795, 11.494], ["Al", 1.103, 0.953, 11.666], ["Al", 3.834, 9.93, 11.961], ["Al", 4.581, 4.307, 12.013], ["Al", 4.23, 7.092, 12.032], ["Al", 5.014, 1.541, 12.213], ["Al", 7.728, 10.488, 12.46], ["Al", 8.521, 4.887, 12.566], ["Al", 8.117, 7.677, 12.605], ["Al", 8.945, 2.121, 12.749], ["Al", 11.663, 11.071, 12.944], ["Al", 2.261, 5.465, 13.136], ["Al", 1.848, 8.263, 13.177], ["Al", 2.655, 2.677, 13.268], ["Al", 5.401, 11.656, 13.477], ["Al", 5.781, 8.838, 13.631], ["Al", 6.18, 6.014, 13.704], ["Al", 6.573, 3.247, 13.793], ["Al", 6.962, 0.471, 14.002], ["Al", 9.694, 9.425, 14.17], ["Al", 10.088, 6.597, 14.237], ["Al", 10.489, 3.824, 14.342], ["Al", 0.696, 1.043, 14.509], ["Al", 3.434, 10.002, 14.708], ["Al", 3.834, 7.183, 14.796], ["Al", 4.219, 4.39, 14.875], ["Al", 4.612, 1.617, 15.047], ["Al", 7.346, 10.578, 15.231], ["Al", 7.738, 7.766, 15.348], ["Al", 8.137, 4.962, 15.42], ["Al", 8.526, 2.185, 15.579], ["Al", 11.266, 11.151, 15.75], ["Al", 11.652, 8.35, 15.897], ["Al", 1.868, 5.543, 15.959], ["Al", 2.258, 2.755, 16.103], ["Al", 4.999, 11.727, 16.285], ["Al", 5.388, 8.931, 16.414]], "upper_crystal": {"fills_the_heights_above_A": 16.459, "vectors_A": [[10.1844, 0.0, 0.0], [2.3502, 11.7512, 0.0], [0.3917, -2.7942, 0.1332]], "atoms_A": [["Al", 5.39, 8.922, 16.392]]}}, "run_times": ["r²SCAN relaxation of the bulk, in our DFT code (1 atoms): 5 s on 16 vCPUs (AMD EPYC).", "search for the boundary's low forms, on the learned potentials NEP89, PET-MAD-XS and PET-MAD, 3 runs: 1,872 to 1,922 s each on 32 vCPUs (AMD EPYC, Intel Xeon).", "r²SCAN relaxation of a form of the boundary, in our DFT code, 5 runs (227 to 241 atoms): 19 to 25 s each on one H100.", "r²SCAN single points of the grains' perfect crystals, in our DFT code, 2 runs (1 atoms): 11 to 29 s each on one H100.", "r²SCAN single point of the bicrystal, in our DFT code, 2 runs (239 to 241 atoms): 79 to 81 s each on one H100.", "PBEsol relaxation of the bulk, in our DFT code (1 atoms): 5 s on 16 vCPUs (AMD EPYC).", "PBEsol single point of the bicrystal, in our DFT code (241 atoms): 55 s on one H100.", "PBEsol single points of the grains' perfect crystals, in our DFT code (1 atoms): 14 s on one H100.", "RPBE relaxation of the bulk, in our DFT code (1 atoms): 6 s on 16 vCPUs (AMD EPYC).", "RPBE single point of the bicrystal, in our DFT code (241 atoms): 57 s on one H100.", "RPBE single points of the grains' perfect crystals, in our DFT code (1 atoms): 18 s on one H100.", "r²SCAN transmission in our DFT code, 2 runs (347 to 349 atoms): 78 to 101 s each on one H100.", "PBEsol transmission in our DFT code (349 atoms): 78 s on one H100.", "LAK transmission in our DFT code (349 atoms): 204 s on one H100."]}